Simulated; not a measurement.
{"formula": "Pb2CdO2Cl2", "space_group": "C2/m", "property": "surface energy and band edges", "of": {"face": "(2 0 -3)", "termination": "Cl, with O at 1.46 Å beneath it as cut"}, "method": {"name": "r²SCAN+rVV10 on a slab, with HSE06 for the band edges that are marked so", "program": "dft", "known_error": "In our tests on ten faces, ionisation energies were on average 0.4 eV off in HSE06 and 0.8 in r²SCAN, and up to 1.1 and 1.7 too low (MgO), and seven faces' affinities 0.3 and 0.4 eV off on average, and up to 0.9 and 1.2; the surface energy is untested."}, "notes": ["Layers, chains or molecules can stay where the learned potential left them, with forces under the limit, so the outer atoms' moves are unsure.", "The cut isn't flat, but goes round some atoms.", "The cut breaks 3.4 Pb–O (2.30 Å) bonds per nm², for the two new faces together.", "The slab is bare and stoichiometric. A learned potential (PET-OMat) chose its cut and starting positions, from which r²SCAN+rVV10 relaxed it, with its middle held. A reconstruction may have been missed.", "The remaining notes are on the crystal's structure and ground state.", "The gap in r²SCAN+rVV10 is typically 20 to 30% too narrow, by our tests.", "With spin–orbit coupling a gap in r²SCAN+rVV10 is usually too narrow, so it needn't be nearer the real one than the gap without."], "structure": {"cell": {"a": 12.288, "b": 3.807, "c": 7.677, "beta": 123.52}, "sites": [["Pb", "4i", 0.183, 0, 0.7587], ["Cd", "2a", 0, 0, 0], ["O", "4i", 0.1947, 0, 0.0688], ["Cl", "4i", 0.432, 0, 0.7014]], "relaxed_in": "r²SCAN+rVV10", "starting_structure": "a calculated one from the Materials Project", "slab": {"atoms": 49, "thickness_A": 17.7, "surface_cell": {"a": 3.81, "b": 15.68, "gamma": 97.0}}}, "values": {"surface_energy_J_per_m2": 0.44, "ionisation_energy_eV": 6.4, "electron_affinity_eV": 3.67, "ionisation_energy_hse06_eV": 6.81, "electron_affinity_hse06_eV": 3.46, "gap_at_face_eV": 2.73, "tensile_surface_stress_averaged_over_directions_N_per_m": 0.2, "outer_atoms_move_out_from_slab_middle_A": {"Cl": 0.13}}, "ground_state": {"method": "r²SCAN+rVV10", "program": "dft", "energy_above_hull_meV_per_atom": 0, "magnetic_order": "none"}, "notes_on_the_results": {"notes": ["The values leave out spin–orbit coupling, which takes the crystal's gap from 2.73 to 2.58 eV, and can move both band edges.", "Another cut of this face gives 0.39 J/m², as the mean of its two sides."]}, "run_times": {"this_property": ["The learned potential PET-OMat, first guess at the structure, which DFT may not use (7 atoms): 9 s on 4 vCPUs (Intel Xeon).", "The learned potential PET-OMat, screening and relaxations of candidate slabs, 3 runs (at most 128 atoms): from 46 s (1 face) to 4.8 min (14 faces) on 16 vCPUs (AMD EPYC), summing to 7.9 min.", "r²SCAN+rVV10 relaxation in a fixed cell, 8 runs (cell with vacuum): from 7 s (14 atoms, 15 k-points, 4 steps) to 91 s (35 atoms, 10 k-points, 7 steps) on 16 vCPUs, summing to 5.5 min.", "r²SCAN+rVV10 single point, 8 runs: from 6 s (14 atoms, 8 k-points, cell with vacuum) to 25 s (35 atoms, 4 k-points, cell with vacuum) on 4 vCPUs (AMD EPYC), summing to 96 s.", "r²SCAN+rVV10 single point, 8 runs (cell with vacuum): from 15 s (21 atoms, 36 k-points) to 45 s (49 atoms, 12 k-points) on 16 vCPUs, summing to 3.5 min.", "r²SCAN+rVV10 single point with band energies, 4 runs (cell with vacuum): from 18 s (21 atoms, 36 k-points, bands at 32 k-points) to 3.7 min (49 atoms, 12 k-points, bands at 24 k-points) on 16 vCPUs, summing to 5.5 min.", "r²SCAN+rVV10 single point with band energies, 2 runs (7 atoms, bands at 1 k-point): 7 s (72 k-points) and 7 s (54 k-points) on 4 vCPUs (AMD EPYC).", "HSE06 single point with band energies (7 atoms, 72 k-points, bands at 2 k-points): 14 s on 16 vCPUs (AMD EPYC).", "HSE06 single point, 4 runs (cell with vacuum): from 30 s (28 atoms, 4 k-points) to 67 s (35 atoms, 4 k-points) on 16 vCPUs, summing to 3.4 min.", "Together these used 7.1 vCPU-hours.", "These runs were for 4 cuts of its faces together."]}}